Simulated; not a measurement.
{"formula": "Ba2NdBiO6", "space_group": "C2/m", "property": "Seebeck coefficient against doping and temperature", "of": {"carriers": "electrons"}, "method": {"name": "Boltzmann equation at a constant relaxation time, on HSE06's bands without spin–orbit coupling, as our own script fitted them to its levels and r²SCAN's", "program": "Our DFT code and BoltzTraP2 26.3.1", "known_error": "In our only tests with gaps over 1 eV in r²SCAN, on three oxides and TiCoSb, whose gaps reach 2.2 eV, it fell short of all 14 measured coefficients, typically by a third. Those tests were with spin–orbit coupling."}, "notes": ["BoltzTraP2 interpolated the bands from 471 k-points that symmetry leaves distinct, and misses further points near the edges by about 5 meV.", "Each mass is that of one parabolic band with as many electrons and the same conductivity or Seebeck coefficient.", "The values without an axis are for grains of all orientations side by side. In so low a symmetry the axes are the conductivity's principal ones, which are found anew at each doping and temperature.", "While one sign of carrier conducts, the coefficient depends on how the relaxation time changes with energy, and not on its length. The second set of values has scattering in proportion to the density of states, which in doped crystals missed measurements by more, nearly always falling short, and sometimes had the wrong sign.", "Doping only moves the Fermi level in the static crystal's bands, which is crude at 10²¹ per cm³. Phonon drag and polarons are left out, and whether the crystal can be so doped or so heated isn't calculated.", "The remaining notes are on the crystal's structure and ground state.", "Nd is calculated as trivalent, with its 4f electrons held in the core, so their moment and levels are left out. Its PAW file is pslibrary's, regenerated with an added f projector that was set by agreement with VASP.", "The gap in r²SCAN is usually too narrow, but the 4f levels that are left out, above all Pr's and Tb's, can really lie inside a wide gap, and make the real one narrower still.", "The ground state's values with spin–orbit coupling are our DFT code's without it, plus the changes that VASP finds in r²SCAN, since our DFT code can't add it with our PAW files that hold 4f electrons in the core."], "caution": "Some of these results are doubtful; see the notes after them.", "values": {"net_doping_per_cm3": [1e+18, 1e+19, 1e+20, 1e+21], "seebeck_coefficient_microvolt_per_K": {"300 K": [-382, -195, -83, -34], "600 K": [-502, -309, -158, -65], "900 K": [-587, -392, -218, -92]}, "seebeck_coefficient_with_scattering_by_density_of_states_microvolt_per_K": {"300 K": [-329, -146, -12, -5], "600 K": [-416, -222, -61, -11], "900 K": [-478, -282, -109, -21]}, "seebeck_coefficient_by_axis_microvolt_per_K": {"best conducting": {"300 K": [-383, -196, -83, -34], "600 K": [-501, -309, -157, -66], "900 K": [-586, -390, -217, -93]}, "second": {"300 K": [-382, -194, -83, -34], "600 K": [-500, -308, -157, -65], "900 K": [-586, -391, -217, -91]}, "third": {"300 K": [-382, -195, -85, -34], "600 K": [-503, -311, -161, -65], "900 K": [-590, -395, -221, -93]}}, "conductivity_over_relaxation_time_1e18_per_ohm_m_s": {"300 K": [0.066, 0.65, 6.0, 47], "600 K": [0.062, 0.62, 5.8, 45], "900 K": [0.057, 0.57, 5.4, 43]}, "conductivity_over_relaxation_time_by_axis_1e18_per_ohm_m_s": {"best conducting": {"300 K": [0.068, 0.67, 6.2, 47], "600 K": [0.064, 0.63, 5.9, 46], "900 K": [0.058, 0.58, 5.5, 43]}, "second": {"300 K": [0.067, 0.66, 6.0, 47], "600 K": [0.062, 0.62, 5.8, 45], "900 K": [0.057, 0.57, 5.4, 43]}, "third": {"300 K": [0.064, 0.63, 5.9, 46], "600 K": [0.06, 0.6, 5.7, 45], "900 K": [0.056, 0.56, 5.4, 42]}}, "fermi_level_above_the_conduction_band_bottom_eV": {"300 K": [-0.05, 0.02, 0.16, 0.44], "600 K": [-0.16, -0.03, 0.13, 0.42], "900 K": [-0.3, -0.12, 0.09, 0.4]}, "conductivity_mass_in_electron_masses": {"300 K": [0.43, 0.43, 0.47, 0.6], "600 K": [0.45, 0.46, 0.49, 0.62], "900 K": [0.49, 0.5, 0.52, 0.66]}, "seebeck_mass_in_electron_masses": {"300 K": [0.42, 0.43, 0.63, 1.1], "600 K": [0.53, 0.55, 0.71, 1.1], "900 K": [0.69, 0.7, 0.81, 1.1]}, "highest_power_factor_over_relaxation_time_1e10_W_per_m_K2_s": {"300 K": 5.8, "600 K": 20, "900 K": 38}, "doping_at_that_power_factor_per_cm3": {"300 K": 3e+20, "600 K": 5e+20, "900 K": 6e+20}, "seebeck_coefficient_at_that_power_factor_microvolt_per_K": {"300 K": -61, "600 K": -87, "900 K": -116}, "with_a_coefficient_of_at_least_100_microvolt_per_K": {"highest_power_factor_over_relaxation_time_1e10_W_per_m_K2_s": {"300 K": 3.1, "600 K": 20}, "doping_at_that_power_factor_per_cm3": {"300 K": 5e+19, "600 K": 4e+20}, "seebeck_coefficient_at_that_power_factor_microvolt_per_K": {"300 K": -101, "600 K": -100}}, "gap_of_these_bands_eV": 3.53}, "structure": {"cell": {"a": 10.659, "b": 6.169, "c": 6.222, "beta": 125.24}, "sites": [["Ba", "4i", 0.2481, 0, 0.7413], ["Nd", "2a", 0, 0, 0], ["Bi", "2d", 0, 0.5, 0.5], ["O", "4i", 0.2638, 0, 0.1918], ["O", "8j", 0.0395, 0.2604, 0.3042]], "relaxed_in": "r²SCAN", "starting_structure": "a calculated one from the Materials Project"}, "ground_state": {"method": "r²SCAN", "program": "our DFT code", "energy_above_hull_meV_per_atom": 0, "magnetic_order_without_4f_moments": "none"}, "notes_on_the_results": {"notes": ["The bands are r²SCAN's, corrected by a fit to HSE06's own levels at 78 k-points. Near the edges the fit misses a point that is left out of it by about 18 meV, on average.", "The bands have a gap of 3.53 eV, against a gap of 2.55 eV in r²SCAN. The 4f electrons of Nd are held in the core. That leaves out their moments, which would scatter the carriers, and their levels, which may lie in the gap and trap them.", "Within 0.3 eV of their bottom, the conduction bands have minima at the zone-boundary point k = (1, 0, 0) (one valley) and at the zone-boundary point k = (0.5, 0.5, −0.5) (2 valleys, 0.17 eV higher). Here k is in the reciprocal axes of the conventional cell. Near the valence band's top the fit misses one of HSE06's own levels by 55 meV. Valleys with a barrier of under 15 meV between them count as one.", "These bands leave out spin–orbit coupling, which our DFT code can't give with the PAW files that we made to hold 4f in the core. It would change the coefficient wherever it splits or moves a band's edge. In VASP's r²SCAN, the bands have a gap of 2.56 eV with it, and a gap of 2.55 eV without.", "The highest power factor is sought among the dopings of 10¹⁷ to 10²¹ per cm³ that give the coefficient the carriers' own sign, and leave the Fermi level within 0.5 eV of the gap. At 300 and 600 K its coefficient is under 100 μV/K in size, so the carriers' own conduction of heat would leave a poor thermoelectric."]}, "run_times": {"this_property": ["Our DFT code, r²SCAN single point with band energies, 5 runs (10 atoms, 60 k-points): from 15 s (bands at 10 k-points) to 32 s (bands at 94 k-points) on 4 vCPUs (Intel Xeon), summing to 2.0 min.", "Our DFT code, r²SCAN single point with band energies (10 atoms, 60 k-points, bands at 273 k-points): 17 s on 16 vCPUs (Intel Xeon).", "Gaussian-process model of a hybrid's correction to the bands, 4 runs: 3 to 5 s each on 4 vCPUs (AMD EPYC), summing to 17 s.", "Our DFT code, HSE06 single point with band energies, 3 runs (10 atoms, 3×3×3 k-mesh, light settings): from 70 s (bands at 28 k-points) to 2.0 min (bands at 20 k-points) on 16 vCPUs, summing to 4.8 min.", "BoltzTraP2, band interpolation and Boltzmann transport (10 atoms, 11 bands, 471 irreducible k-points): 11 s on 4 vCPUs (AMD EPYC).", "BoltzTraP2, band interpolation and search for valleys (10 atoms, 11 bands, 471 irreducible k-points): 6 s on 4 vCPUs (AMD EPYC).", "Together these used 92 vCPU-minutes."]}}